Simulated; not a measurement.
{"material": "amorphous SiO₂/largely crystalline HfO₂ with an oxide layer of 50% Al and 50% Sc", "family": "dipole layers between amorphous silica and largely crystalline hafnia", "design": {"dopant": "Sc", "codopant": "Al", "share": 50}, "added_cations_1e14_per_cm2": {"Al": 3.63, "Sc": 3.63}, "method": "Learned potentials made this structure. NEP89 quenched the two films, and PET-MAD relaxed them, and then, with every mass set to 25 u, melted the middle of the stack at 5000 K, held it at 3200 K for 4.5 ps, cooled it to 1400 K in 9 ps and then to 100 K, and relaxed it. r²SCAN at 500 eV (PAW, Γ point, dipole correction) then relaxed it for up to 12 steps, towards 0.12 eV/Å. Atoms tagged 0 stayed where the potentials put them, and those tagged 2 moved as one body. The undoped stacks' and crystalline oxides' values were calculated beforehand in the DFT code, with the same PAW files. A threshold shift is the vacuum step of a blank, which is the same stack with a layer of HfO₂, less this stack's.", "check_against_measurements": "This method missed its check: for six elements, differences between mean shifts were 0.32 V off, where 0.25 was allowed and predicting no change gives 0.44. That supports a large change's direction, and not its size. The other quantities are unchecked. Measured with Al alone, in other stacks: +40 mV for each 10¹⁴/cm² (Suarez-Segovia et al., IEEE Electron Device Letters), and +0.12 V for 0.56 nm of its oxide (Zheng et al., IEEE Transactions on Electron Devices, 2022). Measured with Sc alone, in other stacks: −0.05 V for a whole film of its oxide, with fixed charge taken out (Adachi et al., ECS Transactions 11(4), 157, 2007).", "limits": "There is no silicon channel, gate metal or fixed charge, and the layer was put at the interface by hand. The potentials have no explicit long-range electrostatics. PET-MAD's energies favour large dipoles more than r²SCAN's do, so it probably exaggerates differences between layers. The slab's free faces can set its gap. The melt's height is fixed by an assumed volume for each oxide, which the added thickness mostly repeats.", "note": "This is one small glass. Its step scatters from glass to glass by 0.6 to 1.2 V, depending on the layer, so only the mean of many is a prediction. A state's shares are as the DFT code divides it among the atoms, and another division would give other shares.", "zero_of_the_shifts": "The blank only adds HfO₂ to HfO₂, which should shift nothing, yet its vacuum step lies 0.26 ± 0.05 V from that of the stack with no layer, for an unknown cause. So the zero of these shifts is unsure by about that much, and those from the blank were mostly more negative than the measured ones. This layer's mean shift is negative from the blank and positive from the stack with no layer, so the calculation doesn't show which way it moves a threshold.", "threshold_shift_of_all_cells_V": {"mean": -0.108, "standard_error": 0.071, "cells": 127, "mean_from_the_stack_with_no_layer": 0.156}, "r2SCAN": {"vacuum_step_hafnia_less_silica_eV": -1.303, "slab_gap_eV": 4.155, "highest_filled_state_shares": {"O": 0.94, "Si": 0.01, "Hf": 0.0, "Sc": 0.03, "Al": 0.01}, "lowest_empty_state_shares": {"O": 0.39, "Si": 0.0, "Hf": 0.59, "Sc": 0.01, "Al": 0.01}, "threshold_shift_V": 0.074, "largest_force_left_eV_per_angstrom": 0.061, "dopants": {"Al": {"effective_coordination_number": 4.08, "oxygen_bond_angstrom": 1.783, "share_of_its_oxygens_on_Si": 0.29, "share_of_its_oxygens_on_Hf": 0.59}, "Sc": {"effective_coordination_number": 4.12, "oxygen_bond_angstrom": 2.035, "share_of_its_oxygens_on_Si": 0.38, "share_of_its_oxygens_on_Hf": 0.5}}, "Si_O_Si_bridges": 43, "oxygens_on_one_Si": 10, "O_O_bonds": 0}, "structure_from_the_learned_potentials": {"cell_angstrom": [10.5, 10.5, 29.0], "elements": "O Si O O Si Si O O O O O Si O Si O Si O O Si O O O O Si Si O Si O Si O Si O O O Si Si O O Si O O O Si O Si O Si Si Si O O O Si Si O O O Si O O O O O O O Si O O O O O O O O O Hf Hf O O O O O O O O Hf O O O O O O O Hf O O O O O O Hf Hf O O O O Hf O Hf Hf O O O Hf Hf O O O O Hf O O O Hf O Hf O O O Hf Hf Hf O Hf O Hf O Hf Hf Hf Hf O O Hf Sc O Sc Al O Al O Al Sc O Sc O O O O O O O Al O", "tags": "10000011001001100010110110111100101010111001000100110000111000100000101021221112222212211222121221111221111112211112122111212222222222111122111111111111111111111111", "positions_angstrom": [[8.409, 9.352, 9.834], [5.124, 1.172, 6.413], [5.323, 3.706, 8.751], [8.865, 1.651, 6.116], [7.66, 2.62, 6.635], [10.136, 1.412, 7.086], [4.785, 1.202, 12.715], [4.137, 0.423, 10.377], [8.237, 4.099, 6.382], [4.528, 6.225, 8.757], [0.706, 5.355, 14.574], [8.641, 9.618, 8.243], [7.549, 8.554, 5.391], [10.464, 9.008, 13.72], [0.318, 10.389, 17.988], [0.167, 6.698, 8.777], [8.772, 8.165, 7.541], [3.753, 8.69, 9.218], [3.026, 10.072, 9.611], [9.89, 0.076, 7.964], [8.782, 2.981, 10.538], [1.684, 2.408, 15.084], [0.75, 8.021, 7.981], [7.271, 6.221, 12.57], [1.55, 6.291, 13.496], [2.434, 0.303, 8.277], [7.227, 8.735, 10.793], [5.713, 6.327, 12.988], [1.543, 5.199, 10.533], [3.083, 4.642, 10.074], [5.025, 7.752, 8.802], [9.002, 6.321, 5.573], [6.19, 1.841, 10.472], [10.246, 2.674, 8.115], [0.834, 0.329, 11.528], [6.013, 2.256, 8.948], [10.264, 9.898, 12.32], [3.163, 4.462, 7.354], [10.197, 2.706, 9.812], [0.684, 3.853, 10.317], [6.418, 9.933, 11.535], [3.552, 1.296, 6.033], [1.809, 5.321, 7.052], [0.923, 9.919, 14.655], [9.44, 5.14, 6.601], [1.423, 5.681, 8.604], [2.34, 0.419, 6.667], [8.297, 3.469, 12.028], [8.935, 7.883, 5.932], [7.305, 10.165, 7.518], [1.837, 5.462, 12.133], [7.487, 2.363, 12.877], [4.047, 4.688, 8.746], [1.264, 8.144, 6.432], [5.156, 1.198, 8.051], [0.493, 4.634, 6.331], [6.209, 7.927, 9.846], [5.406, 0.71, 11.34], [1.856, 9.856, 10.713], [9.471, 5.82, 8.078], [0.996, 1.225, 6.261], [10.416, 8.448, 5.528], [9.543, 3.972, 12.936], [2.024, 6.709, 6.185], [6.22, 2.295, 5.923], [6.49, 9.203, 6.47], [7.465, 2.416, 8.239], [5.609, 8.139, 7.326], [0.384, 6.544, 10.383], [2.268, 9.375, 6.144], [0.207, 1.279, 10.387], [5.518, 10.246, 5.736], [4.406, 5.091, 23.559], [3.01, 8.682, 19.478], [6.89, 10.34, 21.791], [8.365, 3.341, 23.178], [10.026, 6.832, 19.356], [5.296, 0.011, 17.703], [5.319, 7.908, 15.254], [1.641, 3.337, 21.792], [4.408, 8.589, 23.555], [6.888, 3.342, 21.796], [9.613, 3.349, 21.591], [4.409, 1.59, 23.556], [7.456, 4.868, 11.724], [5.776, 5.091, 22.086], [4.366, 10.342, 21.598], [9.5, 1.472, 14.844], [0.53, 3.001, 17.912], [1.641, 6.837, 21.794], [1.966, 1.585, 23.606], [9.66, 1.593, 23.544], [4.154, 1.228, 15.274], [0.527, 5.088, 22.077], [8.094, 6.16, 14.015], [7.22, 8.592, 23.607], [1.965, 5.085, 23.607], [6.74, 10.084, 15.324], [2.687, 0.861, 18.848], [5.539, 8.481, 19.972], [4.28, 4.968, 18.387], [0.53, 8.586, 22.075], [4.362, 6.843, 21.6], [5.929, 5.352, 19.753], [7.952, 3.198, 18.416], [0.407, 8.622, 19.958], [4.688, 3.067, 16.003], [8.065, 0.457, 18.504], [6.741, 7.051, 18.946], [0.531, 1.587, 22.074], [7.221, 1.59, 23.605], [5.71, 4.965, 16.202], [0.627, 7.191, 17.752], [9.406, 10.06, 19.515], [1.667, 8.848, 17.966], [1.966, 8.589, 23.606], [3.034, 9.155, 16.637], [6.89, 6.84, 21.796], [1.643, 10.338, 21.789], [4.722, 6.054, 14.623], [3.081, 4.356, 16.766], [6.691, 2.461, 16.152], [9.659, 5.093, 23.552], [9.676, 3.497, 19.433], [9.661, 8.589, 23.547], [8.366, 6.839, 23.179], [4.361, 3.346, 21.601], [9.613, 6.842, 21.59], [7.219, 5.09, 23.609], [3.111, 3.336, 23.185], [8.367, 10.339, 23.176], [5.778, 1.59, 22.084], [9.616, 10.341, 21.59], [3.113, 10.337, 23.182], [9.227, 4.467, 15.938], [6.568, 1.67, 18.186], [5.664, 1.315, 19.96], [7.645, 4.732, 17.0], [3.113, 6.836, 23.185], [5.779, 8.591, 22.084], [4.264, 10.38, 19.482], [0.002, 1.588, 19.936], [0.3, 5.048, 19.961], [4.741, 9.847, 15.883], [3.299, 2.135, 13.547], [4.821, 6.925, 18.146], [7.655, 1.349, 14.573], [3.956, 7.243, 19.825], [4.179, 3.882, 14.228], [1.095, 1.418, 18.504], [0.649, 7.6, 13.269], [9.47, 5.035, 14.272], [1.202, 3.963, 16.149], [9.055, 8.734, 14.434], [7.434, 8.161, 15.299], [4.963, 3.048, 18.048], [7.4, 6.862, 16.997], [8.428, 8.241, 19.337], [1.509, 1.268, 12.728], [2.927, 6.638, 14.237], [3.027, 5.732, 19.582], [8.535, 5.531, 18.79], [0.625, 1.139, 14.412], [7.75, 7.613, 11.839]]}, "structure_after_r2SCAN": {"cell_angstrom": [10.5, 10.5, 29.0], "elements": "O Si O O Si Si O O O O O Si O Si O Si O O Si O O O O Si Si O Si O Si O Si O O O Si Si O O Si O O O Si O Si O Si Si Si O O O Si Si O O O Si O O O O O O O Si O O O O O O O O O Hf Hf O O O O O O O O Hf O O O O O O O Hf O O O O O O Hf Hf O O O O Hf O Hf Hf O O O Hf Hf O O O O Hf O O O Hf O Hf O O O Hf Hf Hf O Hf O Hf O Hf Hf Hf Hf O O Hf Sc O Sc Al O Al O Al Sc O Sc O O O O O O O Al O", "tags": "10000011001001100010110110111100101010111001000100110000111000100000101021221112222212211222121221111221111112211112122111212222222222111122111111111111111111111111", "positions_angstrom": [[8.416, 9.383, 9.827], [5.124, 1.172, 6.413], [5.323, 3.706, 8.751], [8.865, 1.651, 6.116], [7.66, 2.62, 6.635], [10.136, 1.412, 7.086], [4.854, 1.192, 12.721], [4.126, 0.448, 10.373], [8.237, 4.099, 6.382], [4.528, 6.225, 8.757], [0.788, 5.583, 14.442], [8.641, 9.618, 8.243], [7.549, 8.554, 5.391], [10.71, 9.153, 13.723], [0.619, 10.65, 17.76], [0.167, 6.698, 8.777], [8.772, 8.165, 7.541], [3.753, 8.69, 9.218], [3.03, 10.074, 9.607], [9.89, 0.076, 7.964], [8.807, 3.017, 10.483], [1.845, 2.616, 14.933], [0.75, 8.021, 7.981], [7.331, 6.304, 12.469], [1.711, 6.459, 13.393], [2.434, 0.303, 8.277], [7.229, 8.77, 10.762], [5.76, 6.365, 12.803], [1.567, 5.224, 10.505], [3.092, 4.625, 10.061], [5.025, 7.752, 8.802], [9.002, 6.321, 5.573], [6.2, 1.842, 10.466], [10.246, 2.674, 8.115], [0.907, 0.416, 11.506], [6.013, 2.256, 8.948], [10.333, 10.068, 12.382], [3.163, 4.462, 7.354], [10.23, 2.734, 9.791], [0.71, 3.876, 10.317], [6.405, 9.943, 11.505], [3.552, 1.296, 6.033], [1.809, 5.321, 7.052], [1.144, 10.111, 14.637], [9.44, 5.14, 6.601], [1.423, 5.681, 8.604], [2.34, 0.419, 6.667], [8.378, 3.611, 11.94], [8.935, 7.883, 5.932], [7.305, 10.165, 7.518], [1.942, 5.568, 12.065], [7.52, 2.581, 12.822], [4.047, 4.688, 8.746], [1.264, 8.144, 6.432], [5.156, 1.198, 8.051], [0.493, 4.634, 6.331], [6.218, 7.916, 9.848], [5.405, 0.715, 11.319], [1.859, 9.869, 10.704], [9.471, 5.82, 8.078], [0.996, 1.225, 6.261], [10.416, 8.448, 5.528], [9.646, 4.111, 12.817], [2.024, 6.709, 6.185], [6.22, 2.295, 5.923], [6.49, 9.203, 6.47], [7.465, 2.416, 8.239], [5.609, 8.139, 7.326], [0.369, 6.551, 10.375], [2.268, 9.375, 6.144], [0.24, 1.313, 10.356], [5.518, 10.246, 5.736], [4.708, 5.354, 23.328], [3.288, 8.936, 19.231], [7.192, 10.603, 21.56], [8.667, 3.604, 22.947], [10.306, 7.076, 19.131], [5.569, 0.212, 17.482], [5.54, 8.049, 15.048], [1.942, 3.6, 21.561], [4.71, 8.852, 23.324], [7.189, 3.605, 21.564], [9.915, 3.612, 21.36], [4.71, 1.853, 23.325], [7.588, 5.012, 11.56], [6.077, 5.354, 21.855], [4.668, 10.606, 21.368], [9.669, 1.633, 14.688], [0.794, 3.258, 17.705], [1.942, 7.1, 21.564], [2.268, 1.848, 23.375], [9.962, 1.856, 23.313], [4.3, 1.42, 15.207], [0.829, 5.351, 21.846], [8.138, 6.23, 13.924], [7.522, 8.855, 23.376], [2.267, 5.348, 23.376], [6.978, 10.208, 15.105], [2.985, 1.154, 18.627], [5.824, 8.745, 19.757], [4.546, 5.192, 18.21], [0.832, 8.85, 21.844], [4.664, 7.106, 21.369], [6.226, 5.574, 19.574], [8.212, 3.403, 18.261], [0.706, 8.867, 19.715], [4.906, 3.235, 15.884], [8.355, 0.653, 18.265], [7.025, 7.286, 18.795], [0.832, 1.85, 21.843], [7.523, 1.853, 23.374], [5.914, 5.155, 16.07], [0.89, 7.415, 17.515], [9.714, 10.313, 19.284], [1.923, 9.073, 17.725], [2.268, 8.852, 23.375], [3.324, 9.291, 16.424], [7.191, 7.103, 21.565], [1.945, 10.601, 21.558], [4.895, 6.196, 14.518], [3.314, 4.549, 16.617], [6.904, 2.629, 15.984], [9.961, 5.356, 23.32], [9.958, 3.769, 19.223], [9.962, 8.852, 23.316], [8.668, 7.102, 22.948], [4.662, 3.609, 21.37], [9.915, 7.105, 21.359], [7.52, 5.353, 23.378], [3.413, 3.6, 22.954], [8.668, 10.602, 22.945], [6.08, 1.853, 21.853], [9.918, 10.604, 21.359], [3.415, 10.6, 22.951], [9.406, 4.612, 15.813], [6.86, 1.869, 17.993], [5.963, 1.54, 19.748], [7.848, 4.925, 16.873], [3.414, 7.1, 22.954], [6.08, 8.854, 21.853], [4.538, 10.627, 19.255], [0.296, 1.842, 19.713], [0.603, 5.307, 19.74], [4.99, 10.034, 15.667], [3.435, 2.306, 13.468], [5.116, 7.145, 17.975], [7.827, 1.502, 14.44], [4.228, 7.5, 19.6], [4.36, 4.012, 14.104], [1.383, 1.68, 18.284], [0.98, 7.855, 13.116], [9.582, 5.172, 14.15], [1.426, 4.211, 15.978], [9.402, 8.693, 14.512], [7.645, 8.258, 15.146], [5.255, 3.276, 17.908], [7.644, 7.044, 16.849], [8.721, 8.483, 19.133], [1.648, 1.388, 12.629], [3.076, 6.708, 14.188], [3.3, 5.991, 19.392], [8.828, 5.732, 18.618], [0.795, 1.31, 14.311], [7.824, 7.729, 11.842]]}, "run_times": ["melt and quench of 2 cells with the learned potential PET-MAD, 64 runs (164 atoms): 2,060 to 5,225 s each on 4 vCPUs (AMD EPYC, Intel Xeon).", "r²SCAN relaxation, 128 runs (164 atoms): 98 to 963 s each on 16 vCPUs (AMD EPYC, Intel Xeon).", "HSE06 single point, 4 runs (164 atoms): 377 to 1,376 s each on 16 vCPUs (AMD EPYC, Intel Xeon)."]}